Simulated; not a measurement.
{"material": "amorphous SiO₂/largely crystalline HfO₂ with an oxide layer of 75% Ca and 25% V", "family": "dipole layers between amorphous silica and largely crystalline hafnia", "design": {"dopant": "Ca", "codopant": "V", "share": 25}, "added_cations_1e14_per_cm2": {"Ca": 5.44, "V": 1.81}, "method": "Learned potentials made this structure. NEP89 quenched the two films, and PET-MAD relaxed them, and then, with every mass set to 25 u, melted the middle of the stack at 5000 K, held it at 3200 K for 4.5 ps, cooled it to 1400 K in 9 ps and then to 100 K, and relaxed it. r²SCAN at 500 eV (PAW, Γ point, dipole correction) then relaxed it for up to 12 steps, towards 0.12 eV/Å. Atoms tagged 0 stayed where the potentials put them, and those tagged 2 moved as one body. The undoped stacks' and crystalline oxides' values were calculated beforehand in the DFT code, with the same PAW files. A threshold shift is the vacuum step of a blank, which is the same stack with a layer of HfO₂, less this stack's.", "check_against_measurements": "This method missed its check: for six elements, differences between mean shifts were 0.32 V off, where 0.25 was allowed and predicting no change gives 0.44. That supports a large change's direction, and not its size. The other quantities are unchecked. No measured shift was compared for Ca. No measured shift was compared for V.", "limits": "There is no silicon channel, gate metal or fixed charge, and the layer was put at the interface by hand. The potentials have no explicit long-range electrostatics. PET-MAD's energies favour large dipoles more than r²SCAN's do, so it probably exaggerates differences between layers. The slab's free faces can set its gap. The melt's height is fixed by an assumed volume for each oxide, which the added thickness mostly repeats.", "note": "This is one small glass. Its step scatters from glass to glass by 0.6 to 1.2 V, depending on the layer, so only the mean of many is a prediction. A state's shares are as the DFT code divides it among the atoms, and another division would give other shares.", "zero_of_the_shifts": "The blank only adds HfO₂ to HfO₂, which should shift nothing, yet its vacuum step lies 0.26 ± 0.05 V from that of the stack with no layer, for an unknown cause. So the zero of these shifts is unsure by about that much, and those from the blank were mostly more negative than the measured ones.", "threshold_shift_of_all_cells_V": {"mean": -0.585, "standard_error": 0.078, "cells": 127, "mean_from_the_stack_with_no_layer": -0.326}, "r2SCAN": {"vacuum_step_hafnia_less_silica_eV": -1.037, "slab_gap_eV": 2.377, "highest_filled_state_shares": {"O": 0.93, "Si": 0.0, "Hf": 0.05, "Ca": 0.01, "V": 0.01}, "lowest_empty_state_shares": {"O": 0.24, "Si": 0.0, "Hf": 0.04, "Ca": 0.0, "V": 0.72}, "threshold_shift_V": -0.329, "largest_force_left_eV_per_angstrom": 0.094, "dopants": {"Ca": {"effective_coordination_number": 4.24, "oxygen_bond_angstrom": 2.304, "share_of_its_oxygens_on_Si": 0.68, "share_of_its_oxygens_on_Hf": 0.4}, "V": {"effective_coordination_number": 4.01, "oxygen_bond_angstrom": 1.751, "share_of_its_oxygens_on_Si": 0.2, "share_of_its_oxygens_on_Hf": 0.6}}, "Si_O_Si_bridges": 40, "oxygens_on_one_Si": 16, "O_O_bonds": 0}, "structure_from_the_learned_potentials": {"cell_angstrom": [10.5, 10.5, 29.0], "elements": "O O O O O Si Si O Si Si Si Si O O O O O O Si O O O Si O Si Si O Si Si O O O O O O Si O O O O Si O O O O Si Si Si O O O Si Si Si O O O O O O O Si O O O Si O O Si Si O O Hf O O O Hf Hf O O O O Hf O O Hf O O Hf O Hf O O O Hf O O O O O Hf Hf O O O O O O O Hf O O O O O O O Hf Hf Hf Hf O O O O O Hf O O Hf Hf O O Hf Hf O O Hf Hf O Hf Hf O O O Ca Ca O O O Ca Ca Ca O O O V O O O V O Ca", "tags": "0001110111010010110000111011001110100011000101001010110000100111100011111221121121211121112222111222211222222112111211222111222222121121121112211111111111111111111", "positions_angstrom": [[0.65, 7.372, 8.634], [7.923, 1.244, 8.863], [8.606, 9.774, 5.85], [9.361, 3.069, 10.155], [3.174, 8.81, 9.378], [7.79, 6.784, 10.05], [7.054, 9.508, 6.292], [6.515, 7.297, 10.831], [8.048, 2.826, 9.212], [5.505, 3.438, 11.127], [3.577, 5.791, 7.225], [4.551, 0.495, 11.198], [9.646, 9.429, 8.158], [1.666, 3.479, 5.298], [9.008, 7.879, 10.178], [0.365, 2.667, 7.396], [8.515, 3.352, 12.628], [2.138, 3.258, 9.937], [6.63, 6.561, 7.028], [2.725, 1.775, 6.919], [2.504, 6.864, 6.626], [7.392, 6.573, 8.472], [5.495, 5.504, 13.436], [0.225, 4.408, 11.849], [8.638, 8.991, 15.157], [6.426, 0.661, 8.6], [5.461, 0.41, 9.841], [9.153, 4.155, 11.442], [10.016, 9.482, 6.589], [9.395, 3.806, 5.525], [7.169, 9.377, 14.646], [8.445, 5.439, 10.75], [4.934, 9.777, 12.132], [0.58, 0.2, 6.406], [9.966, 2.32, 16.339], [1.262, 1.297, 7.409], [8.175, 3.65, 7.838], [7.003, 2.709, 5.599], [6.755, 3.19, 10.119], [4.527, 4.418, 10.283], [0.353, 3.848, 6.249], [1.536, 0.612, 8.838], [5.041, 6.431, 7.316], [2.874, 0.431, 10.944], [3.737, 4.37, 6.479], [1.518, 5.082, 12.565], [5.783, 1.675, 5.908], [3.136, 2.977, 5.914], [9.502, 8.037, 14.112], [4.432, 2.27, 5.181], [6.85, 6.107, 14.09], [7.929, 3.869, 6.252], [2.93, 4.589, 10.022], [2.184, 9.923, 9.819], [6.676, 9.743, 7.865], [6.801, 7.912, 6.123], [5.627, 1.62, 7.542], [6.175, 0.134, 5.466], [1.072, 6.289, 13.566], [0.434, 5.36, 6.866], [0.163, 8.031, 6.173], [10.235, 8.501, 9.36], [0.71, 9.359, 10.373], [5.87, 4.276, 12.45], [2.273, 3.849, 13.359], [0.928, 6.899, 7.079], [2.892, 5.455, 8.656], [7.207, 5.324, 6.141], [8.949, 1.067, 16.488], [10.447, 6.772, 14.689], [4.657, 6.734, 12.884], [0.541, 7.256, 16.098], [10.392, 2.524, 18.476], [1.54, 0.15, 21.806], [10.284, 8.255, 23.816], [6.834, 6.551, 20.081], [7.669, 6.073, 15.969], [3.287, 1.567, 22.29], [4.597, 4.767, 14.648], [10.337, 1.079, 20.144], [6.788, 0.197, 23.761], [1.105, 8.881, 18.791], [10.285, 6.815, 22.293], [3.39, 1.352, 20.078], [4.748, 4.309, 17.871], [8.504, 4.976, 19.697], [5.035, 7.93, 22.002], [2.443, 5.59, 11.29], [1.722, 0.062, 19.686], [7.411, 1.574, 16.267], [5.036, 9.403, 23.391], [8.547, 5.402, 21.807], [3.286, 0.198, 23.762], [8.533, 7.928, 22.005], [3.225, 2.788, 18.352], [1.428, 3.843, 18.168], [1.78, 6.523, 18.195], [6.782, 8.256, 23.819], [5.036, 2.681, 21.999], [6.788, 5.446, 23.762], [5.036, 4.153, 23.39], [1.485, 5.183, 19.74], [9.122, 0.673, 18.043], [10.289, 5.446, 23.766], [3.286, 5.448, 23.764], [3.287, 8.258, 23.817], [8.547, 0.15, 21.807], [1.538, 5.4, 21.807], [10.288, 0.196, 23.764], [10.266, 7.502, 18.012], [3.286, 4.048, 19.928], [8.537, 2.679, 22.004], [1.671, 1.325, 18.164], [10.283, 6.494, 19.971], [4.717, 7.104, 18.638], [1.536, 7.928, 22.006], [8.58, 6.091, 17.982], [6.845, 7.932, 18.447], [3.285, 6.818, 22.292], [6.784, 6.817, 22.293], [1.537, 9.403, 23.392], [6.137, 7.019, 16.698], [8.515, 3.314, 18.404], [6.658, 9.277, 20.098], [5.041, 0.154, 21.806], [10.288, 3.006, 23.814], [8.537, 9.402, 23.392], [6.785, 3.007, 23.815], [1.539, 2.678, 22.002], [1.539, 4.152, 23.391], [8.378, 10.412, 19.78], [3.289, 3.006, 23.816], [8.801, 8.638, 18.958], [4.925, 5.374, 19.716], [6.786, 1.569, 22.291], [10.282, 3.928, 20.038], [6.573, 4.106, 19.631], [8.54, 4.152, 23.391], [5.21, 0.119, 19.498], [6.856, 1.318, 19.99], [6.552, 3.08, 17.834], [10.288, 1.565, 22.29], [5.038, 5.403, 21.805], [4.309, 1.903, 14.487], [4.809, 2.062, 11.626], [4.11, 6.106, 16.473], [5.645, 0.194, 15.836], [2.934, 3.312, 16.173], [4.982, 1.656, 17.923], [9.423, 10.378, 15.494], [8.64, 3.375, 14.758], [4.24, 7.422, 10.751], [0.87, 1.955, 10.838], [8.541, 8.07, 16.516], [5.914, 9.653, 17.806], [3.106, 6.568, 20.267], [2.995, 7.887, 18.586], [3.249, 8.299, 17.033], [3.464, 9.358, 19.572], [7.057, 4.23, 16.272], [3.51, 3.323, 14.629], [9.448, 5.516, 14.971], [6.425, 8.276, 12.861]]}, "structure_after_r2SCAN": {"cell_angstrom": [10.5, 10.5, 29.0], "elements": "O O O O O Si Si O Si Si Si Si O O O O O O Si O O O Si O Si Si O Si Si O O O O O O Si O O O O Si O O O O Si Si Si O O O Si Si Si O O O O O O O Si O O O Si O O Si Si O O Hf O O O Hf Hf O O O O Hf O O Hf O O Hf O Hf O O O Hf O O O O O Hf Hf O O O O O O O Hf O O O O O O O Hf Hf Hf Hf O O O O O Hf O O Hf Hf O O Hf Hf O O Hf Hf O Hf Hf O O O Ca Ca O O O Ca Ca Ca O O O V O O O V O Ca", "tags": "0001110111010010110000111011001110100011000101001010110000100111100011111221121121211121112222111222211222222112111211222111222222121121121112211111111111111111111", "positions_angstrom": [[0.65, 7.372, 8.634], [7.923, 1.244, 8.863], [8.606, 9.774, 5.85], [9.384, 3.11, 10.125], [3.215, 8.834, 9.343], [7.803, 6.843, 10.035], [7.054, 9.508, 6.292], [6.529, 7.42, 10.768], [8.058, 2.832, 9.209], [5.538, 3.581, 11.095], [3.577, 5.791, 7.225], [4.574, 0.652, 11.233], [9.646, 9.429, 8.158], [1.666, 3.479, 5.298], [9.039, 7.908, 10.184], [0.365, 2.667, 7.396], [8.522, 3.391, 12.558], [2.202, 3.243, 9.987], [6.63, 6.561, 7.028], [2.725, 1.775, 6.919], [2.504, 6.864, 6.626], [7.392, 6.573, 8.472], [5.5, 5.704, 13.331], [0.199, 4.559, 11.805], [8.75, 9.328, 14.967], [6.426, 0.661, 8.6], [5.495, 0.439, 9.882], [9.158, 4.22, 11.394], [10.016, 9.482, 6.589], [9.395, 3.806, 5.525], [7.276, 9.653, 14.444], [8.404, 5.478, 10.714], [5.012, 10.149, 12.36], [0.58, 0.2, 6.406], [9.988, 2.687, 16.194], [1.262, 1.297, 7.409], [8.175, 3.65, 7.838], [7.003, 2.709, 5.599], [6.764, 3.247, 10.091], [4.558, 4.579, 10.262], [0.353, 3.848, 6.249], [1.536, 0.612, 8.838], [5.041, 6.431, 7.316], [2.913, 0.46, 10.929], [3.737, 4.37, 6.479], [1.494, 5.24, 12.503], [5.783, 1.675, 5.908], [3.136, 2.977, 5.914], [9.645, 8.385, 13.938], [4.432, 2.27, 5.181], [6.828, 6.359, 13.98], [7.929, 3.869, 6.252], [2.936, 4.606, 10.028], [2.229, 9.938, 9.819], [6.676, 9.743, 7.865], [6.801, 7.912, 6.123], [5.627, 1.62, 7.542], [6.175, 0.134, 5.466], [1.102, 6.513, 13.43], [0.434, 5.36, 6.866], [0.163, 8.031, 6.173], [10.265, 8.519, 9.363], [0.755, 9.365, 10.367], [5.919, 4.427, 12.41], [2.25, 4.027, 13.311], [0.928, 6.899, 7.079], [2.892, 5.455, 8.656], [7.207, 5.324, 6.141], [8.994, 1.412, 16.32], [10.498, 7.072, 14.538], [4.645, 6.883, 12.694], [0.598, 7.522, 15.953], [10.413, 2.9, 18.319], [1.556, 0.549, 21.652], [10.3, 8.654, 23.662], [6.861, 6.939, 19.932], [7.711, 6.429, 15.857], [3.303, 1.966, 22.136], [4.58, 5.025, 14.555], [10.342, 1.462, 19.987], [6.805, 0.596, 23.607], [1.129, 9.252, 18.635], [10.301, 7.214, 22.139], [3.393, 1.74, 19.94], [4.759, 4.677, 17.747], [8.533, 5.359, 19.554], [5.052, 8.329, 21.849], [2.423, 5.667, 11.21], [1.73, 0.436, 19.539], [7.454, 1.915, 16.09], [5.053, 9.802, 23.237], [8.564, 5.8, 21.653], [3.302, 0.597, 23.609], [8.549, 8.326, 21.851], [3.242, 3.157, 18.246], [1.452, 4.219, 18.03], [1.786, 6.895, 18.062], [6.799, 8.655, 23.665], [5.052, 3.08, 21.845], [6.804, 5.845, 23.608], [5.053, 4.552, 23.236], [1.498, 5.557, 19.597], [9.159, 1.022, 17.874], [10.305, 5.846, 23.612], [3.303, 5.847, 23.61], [3.303, 8.656, 23.663], [8.564, 0.549, 21.653], [1.555, 5.799, 21.653], [10.305, 0.594, 23.61], [10.283, 7.875, 17.854], [3.3, 4.449, 19.81], [8.553, 3.078, 21.85], [1.684, 1.692, 18.03], [10.29, 6.882, 19.822], [4.758, 7.468, 18.486], [1.552, 8.327, 21.852], [8.621, 6.449, 17.82], [6.836, 8.331, 18.31], [3.301, 7.217, 22.138], [6.8, 7.216, 22.139], [1.553, 9.802, 23.238], [6.197, 7.447, 16.517], [8.537, 3.682, 18.281], [6.662, 9.679, 19.945], [5.057, 0.553, 21.652], [10.305, 3.405, 23.66], [8.553, 9.801, 23.238], [6.801, 3.406, 23.662], [1.556, 3.077, 21.848], [1.555, 4.551, 23.237], [8.395, 10.798, 19.62], [3.305, 3.405, 23.662], [8.802, 9.016, 18.799], [4.948, 5.754, 19.566], [6.802, 1.968, 22.137], [10.306, 4.311, 19.895], [6.597, 4.496, 19.502], [8.556, 4.551, 23.237], [5.215, 0.509, 19.333], [6.883, 1.717, 19.791], [6.569, 3.428, 17.746], [10.304, 1.964, 22.136], [5.054, 5.802, 21.651], [4.373, 2.18, 14.383], [4.753, 2.251, 11.535], [4.184, 6.497, 16.343], [5.722, 0.485, 15.57], [2.942, 3.543, 16.085], [4.996, 2.032, 17.812], [9.49, 10.742, 15.309], [8.582, 3.711, 14.664], [4.29, 7.258, 10.491], [0.874, 1.948, 10.842], [8.654, 8.43, 16.337], [5.926, 10.047, 17.642], [3.124, 6.992, 20.1], [2.991, 8.253, 18.458], [3.276, 8.629, 16.898], [3.474, 9.752, 19.398], [7.068, 4.607, 16.199], [3.523, 3.564, 14.552], [9.43, 5.866, 14.786], [6.392, 8.493, 12.756]]}, "run_times": ["melt and quench of 2 cells with the learned potential PET-MAD, 64 runs (163 atoms): 2,409 to 5,309 s each on 4 vCPUs (AMD EPYC, Intel Xeon).", "r²SCAN relaxation, 127 runs (163 atoms): 123 to 1,104 s each on 16 vCPUs (AMD EPYC, Intel Xeon).", "HSE06 single point, 4 runs (163 atoms): 705 to 958 s each on 16 vCPUs (AMD EPYC, Intel Xeon)."]}